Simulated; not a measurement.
{"formula": "V3Te2Se4", "space_group": "P3m1", "property": "relaxed structure and formation energy", "method": {"name": "r²SCAN+rVV10", "program": "dft", "known_error": "On layered crystals in our tests, it missed measured formation enthalpies by 0.08 eV per atom and volumes by 1.9% on average. Its competing phases and elements may have used any of our builds. Put on one zero, their energies agreed within 0.13 meV per atom in nine of ten, but about one magnetic run in fifty ended in another state."}, "notes": ["A learned potential took the relaxation's first steps, and DFT finished it. No distortion of lower symmetry was looked for, except any that an order of spins or orbitals brings, so the crystal may be unstable against one.", "The values with spin–orbit coupling rest on a further run, with no atom moved and the spins started along c. All the others leave it out.", "The hull is built from a list of measured and predicted phases of these elements, in the same method. Most of those were relaxed by a learned potential and then loosely by DFT, which in a few left the potential's cell as it was.", "In our tests the cohesive energies of 22 transition metals missed by 0.4 eV per atom on average, and a compound carries its elements' errors in proportion.", "The states at the Fermi level are averaged over about 0.1 eV.", "A label such as V1 counts that element's sites, in the structure's order.", "The formation energy is relative to bcc V, trigonal Te and trigonal Se.", "Our list of phases has no other structure of this formula, so none was compared.", "Without a U, r²SCAN+rVV10 can turn an insulating sulfide or selenide with moments into a metal, as r²SCAN did GaV₄S₈ in our tests, though most such metals had no gap in HSE06 either.", "r²SCAN+rVV10 can give a metal moments that are too large, or that the real one lacks, and can choose the wrong order."], "caution": "Some of these results are doubtful; see the notes after them.", "values": {"formation_energy_eV_per_atom": -0.667, "energy_above_hull_meV_per_atom": 154, "cohesive_energy_eV_per_atom": 4.07, "band_gap_eV": 0.0, "states_at_fermi_level_per_eV_per_atom": 0.12, "unenhanced_sommerfeld_coefficient_mJ_per_K2_per_mol_of_atoms": 0.28, "density_g_per_cm3": 5.83, "volume_Å3_per_atom": 22.93, "magnetic_order": "antiferromagnetic", "kind_of_order_is_decided_in_this_method": false, "net_moment_μB_per_formula_unit": 0.0, "formation_energy_with_spin_orbit_eV_per_atom": -0.665, "band_gap_with_spin_orbit_eV": 0.0, "states_at_fermi_level_with_spin_orbit_per_eV_per_atom": 0.12, "dimensions_of_bonding": 2, "is_polar": true, "nearest_neighbours_Å": {"V–Se": 2.52, "V–Te": 2.67}, "neighbours": {"V1": "6 Te at 2.67 Å [VTe₆ trigonal prism]", "V2 and V3": "6 Se at 2.52 Å [VSe₆ trigonal prism]", "Te1 and Te2": "3 V at 2.67 Å", "Se1, Se2, Se3 and Se4": "3 V at 2.52 Å"}, "shortest_distances_of_other_pairs_Å": {"V–V": 3.42}, "lowest_mixture_of_other_formulas": [{"formula": "V3Se4", "space_group": "C2/m", "share_of_atoms": 0.778, "formation_energy_eV_per_atom": -1.055, "structure_is_from": "the Materials Project"}, {"formula": "Te", "share_of_atoms": 0.222}], "energy_above_that_mixture_meV_per_atom": 154}, "structure": {"cell": {"a": 3.421, "c": 20.361}, "sites": [["V", "1a", 0, 0, 0], ["V", "1a", 0, 0, 0.3587], ["V", "1b", "1/3", "2/3", 0.6696], ["Te", "1b", "1/3", "2/3", 0.0882], ["Te", "1b", "1/3", "2/3", 0.9118], ["Se", "1a", 0, 0, 0.593], ["Se", "1a", 0, 0, 0.7462], ["Se", "1b", "1/3", "2/3", 0.282], ["Se", "1b", "1/3", "2/3", 0.4353]], "relaxed_in": "r²SCAN+rVV10", "before_relaxation": {"source": "a calculated one from the Alexandria database", "space_group": "P3m1", "cell": {"a": 3.413, "c": 22.085}, "sites": [["V", "1a", 0, 0, 0], ["V", "1a", 0, 0, 0.3586], ["V", "1b", "1/3", "2/3", 0.6705], ["Te", "1b", "1/3", "2/3", 0.0828], ["Te", "1b", "1/3", "2/3", 0.9173], ["Se", "1a", 0, 0, 0.599], ["Se", "1a", 0, 0, 0.7423], ["Se", "1b", "1/3", "2/3", 0.2869], ["Se", "1b", "1/3", "2/3", 0.4303]]}}, "notes_on_the_results": {"notes": ["Through its 6 Te, V1 shares edges with 6 V. Through their 6 Se, V2 and V3 each share edges with 6 V.", "The strongest bonds, judged by their lengths, form layers, and the shortest contact between those is Se–Se at 3.77 Å.", "The magnetic order is undecided, since the lowest states are too close to rank with confidence.", "It has no gap, as the valence and conduction bands overlap, by at least 0.24 eV.", "With spin–orbit coupling it has no gap, as the valence and conduction bands overlap by at least 0.38 eV. Without it there is none, as they overlap by at least 0.24 eV. The two overlaps come from different k-points, so a change in them needn't all be the coupling's."]}, "run_times": {"relaxation_and_ground_state": ["The learned potential PET-OMat, first guess at the structure, which DFT may not use (9 atoms): 10 s on 4 vCPUs (Intel Xeon).", "r²SCAN+rVV10 single point, 10 runs (9 atoms): from 12 s (200 k-points, light settings) to 49 s (200 k-points, spin-polarised, light settings) on 4 vCPUs (Intel Xeon), summing to 5.1 min.", "r²SCAN+rVV10 single point, 15 runs (spin-polarised, light settings): from 5 s (18 atoms, 100 k-points) to 64 s (36 atoms, 72 k-points) on 16 vCPUs, summing to 5.4 min.", "r²SCAN+rVV10 relaxation, 7 runs (spin-polarised): from 16 s (9 atoms, 450 k-points, 4 steps) to 55 s (18 atoms, 225 k-points, 4 steps) on 16 vCPUs, summing to 3.5 min.", "r²SCAN+rVV10 single point with band energies, 3 runs (18 atoms, 225 k-points, spin-polarised): from 63 s (bands at 90 k-points) to 70 s (bands at 22 k-points) on 16 vCPUs (Intel Xeon), summing to 3.3 min.", "r²SCAN+rVV10 single point with density of states (18 atoms, 81 k-points, 648-point k-mesh for the density of states, spin-polarised): 40 s on 16 vCPUs (Intel Xeon).", "r²SCAN+rVV10+SOC single point with density of states (18 atoms, 81 k-points, 648-point k-mesh for the density of states): 49 s on 16 vCPUs (AMD EPYC).", "r²SCAN+rVV10+SOC single point with band energies (18 atoms, 81 k-points, bands at 12 k-points): 27 s on 16 vCPUs (AMD EPYC).", "Together these used 4.1 vCPU-hours."]}}